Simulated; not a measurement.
{"formula": "MgO", "space_group": "Fm-3m", "property": "sound speeds, the Debye temperature, and rough estimates of the thermal conductivity", "method": {"name": "Christoffel's equation for sound, starting from the crystal as relaxed in r²SCAN", "program": "dft", "run_in": "r²SCAN", "by_quantity": ["Debye temperature, longitudinal speed of sound, transverse speed of sound: r²SCAN, from the elastic constants"], "in_general": "The elastic constants, from strained cells in the ground state's own method, give the speeds and the Debye temperature. Cahill's model gives the conductivity of a glass, and Slack's formula a rough one for the crystal, with no scattering calculated and the anharmonicity guessed from Poisson's ratio. In our test on 51 measured crystals, with r²SCAN's elastic constants, Slack's was typically off by a factor of 2.6, either way. The ground state's own program gives the stresses. Our own scripts fit the elastic constants to them, and apply the published formulas."}, "structure": {"cell": {"a": 4.204}, "sites": [["Mg", "4a", 0, 0, 0], ["O", "4b", 0.5, 0.5, 0.5]], "relaxed_in": "r²SCAN", "starting_structure": "a measured one from the Crystallography Open Database"}, "values": {"longitudinal_sound_speed_of_a_polycrystal_in_km/s": 9.82, "shear_sound_speed_of_a_polycrystal_in_km/s": 6.13, "Debye_mean_of_the_sound_speeds_in_km/s": 6.73, "highest_sound_speed_in_any_direction_in_km/s": 10.22, "lowest_sound_speed_in_any_direction_in_km/s": 5.49, "acoustic_impedance_of_a_polycrystal_in_MRayl": 35.4, "Debye_temperature_from_the_elastic_constants_in_K": 953, "least_lattice_thermal_conductivity_at_300_K_by_Cahill's_model_in_W/(m_K)": 1.73, "lattice_thermal_conductivity_at_300_K_by_Slack's_formula_in_W/(m_K)": 172.7}, "notes_on_the_results": {"notes": ["Sound, from the elastic constants by the DFT code's r²SCAN: in a polycrystal 9.82 km/s lengthwise and 6.13 in shear, from a bulk modulus of 167 GPa, a shear modulus of 135 GPa and a density of 3.60 g/cm³. Its acoustic impedance is 35.4 MRayl.", "The three waves' speeds in km/s are 9.30, 6.60 and 6.60 along a. Over all directions they range from 5.49 to 10.22.", "Debye temperature: 953 K, from a mean speed of 6.73 km/s, which is over the single crystal's directions and weights the slowest waves most.", "Cahill's model gives 1.73 W/(m K) at 300 K for the conductivity that its lattice would have as a glass, which is roughly the least that it could have.", "Slack's formula gives 170 W/(m K) at 300 K, for 2 atoms in the primitive cell and a Grüneisen parameter of 1.22, which is only guessed from Poisson's ratio, 0.18. No scattering of phonons was calculated."]}, "run_times": {"this_calculation": ["r²SCAN relaxation in a fixed cell for the elastic constants, 2 runs (2 atoms, 10×10×10 k-mesh, 1 step): 2 to 7 s each on 4 vCPUs (Intel Xeon)."]}}